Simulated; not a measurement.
{"formula": "Sr2IrPt3Sn4", "space_group": "P-4m2", "property": "relaxed structure and formation energy", "method": {"name": "r²SCAN", "program": "our DFT code", "known_error": "On alloys and other crystals with few anions or none in our tests, it missed measured formation enthalpies by 0.05 eV per atom and volumes by 1.5% on average. Its competing phases and elements may have used any of our builds. Put on one zero, their energies agreed within 0.13 meV per atom in nine of ten, but about one magnetic run in fifty ended in another state."}, "notes": ["A learned potential took the relaxation's first steps, and DFT finished it. No distortion of lower symmetry was looked for, except any that an order of spins or orbitals brings, so the crystal may be unstable against one.", "The values with spin–orbit coupling rest on a further run, with no atom moved. All the others leave it out. In our tests on six compounds, our DFT code and VASP differed by 0.01 eV per atom on average in the coupling's effect on the formation energy.", "The hull is built from a list of measured and predicted phases of these elements, in the same method. Most of those were relaxed by a learned potential and then loosely by DFT, which in a few left the potential's cell as it was.", "In our tests the cohesive energies of 22 transition metals missed by 0.4 eV per atom on average, and a compound carries its elements' errors in proportion.", "The states at the Fermi level are averaged over about 0.1 eV.", "A label such as Pt1 counts that element's sites, in the structure's order.", "The formation energy is relative to fcc Sr (ferromagnetic in r²SCAN, unlike the real metal; the moments lower that metal by about 8 meV per Sr atom), fcc Ir, fcc Pt and grey Sn.", "Our list of phases has no other structure of this formula, so none was compared.", "r²SCAN puts grey tin, the reference for Sn, about 0.1 eV per atom too far below white tin, the metal (against the real difference in Mehl et al., arXiv:2010.07168). So a metal's formation energy can be about 0.1 eV too high for each Sn atom, as our fit to measured intermetallics also finds, with a wide scatter. That changes its energy above the hull only where elemental Sn is a competing phase."], "caution": "Some of these results are doubtful; see the notes after them.", "values": {"formation_energy_eV_per_atom": -0.76, "energy_above_hull_meV_per_atom": 18, "cohesive_energy_eV_per_atom": 4.84, "band_gap_eV": 0.0, "states_at_fermi_level_per_eV_per_atom": 0.5, "unenhanced_sommerfeld_coefficient_mJ_per_K2_per_mol_of_atoms": 1.18, "density_g_per_cm3": 10.4, "volume_Å3_per_atom": 22.79, "magnetic_order": "none", "formation_energy_with_spin_orbit_eV_per_atom": -0.735, "band_gap_with_spin_orbit_eV": 0.0, "states_at_fermi_level_with_spin_orbit_per_eV_per_atom": 0.51, "dimensions_of_bonding": 3, "is_polar": false, "nearest_neighbours_Å": {"Pt–Sn": 2.66, "Ir–Sn": 2.67, "Sr–Sn": 3.47}, "neighbours": {"Sr": "8 Sn (4 at 3.47 and 4 at 3.61 Å), 6 Pt (4 at 3.49 and 2 at 3.54 Å) and 2 Ir at 3.54 Å [1 more Sn at 4.10 Å]", "Ir": "4 Sn at 2.67 Å, 4 Pt at 3.22 Å and 4 Sr at 3.54 Å", "Pt1": "4 Sn at 2.67 Å, 4 Ir at 3.22 Å and 4 Sr at 3.54 Å", "Pt2": "5 Sn (1 at 2.66 and 4 at 2.70 Å) and 4 Sr at 3.49 Å", "Sn1 and Sn2": "4 Pt at 2.70 Å, 4 Sn at 3.22 Å and 4 Sr at 3.61 Å [distorted cuboctahedron]", "Sn3": "3 Pt (1 at 2.66 and 2 at 2.67 Å), 2 Ir at 2.67 Å and 4 Sr at 3.47 Å [1 more Sr at 4.10 Å]"}, "lowest_mixture_of_other_formulas": [{"formula": "SrPt2Sn2", "space_group": "P2_1/m", "share_of_atoms": 0.75, "formation_energy_eV_per_atom": -0.862, "structure_is_from": "OQMD"}, {"formula": "SrIr2Sn2", "space_group": "P4/nmm", "share_of_atoms": 0.25, "formation_energy_eV_per_atom": -0.524, "structure_is_from": "OQMD"}], "energy_above_that_mixture_meV_per_atom": 18}, "structure": {"cell": {"a": 4.549, "c": 11.015}, "sites": [["Sr", "2g", 0, 0.5, 0.2458], ["Ir", "1a", 0, 0, 0], ["Pt", "1b", 0.5, 0.5, 0], ["Pt", "2g", 0, 0.5, 0.632], ["Sn", "1c", 0.5, 0.5, 0.5], ["Sn", "1d", 0, 0, 0.5], ["Sn", "2g", 0, 0.5, 0.8735]], "relaxed_in": "r²SCAN", "before_relaxation": {"source": "a calculated one from the Alexandria database", "space_group": "P-4m2", "cell": {"a": 4.545, "c": 11.253}, "sites": [["Sr", "2g", 0, 0.5, 0.2468], ["Ir", "1a", 0, 0, 0], ["Pt", "1b", 0.5, 0.5, 0], ["Pt", "2g", 0, 0.5, 0.6344], ["Sn", "1c", 0.5, 0.5, 0.5], ["Sn", "1d", 0, 0, 0.5], ["Sn", "2g", 0, 0.5, 0.8719]]}}, "notes_on_the_results": {"notes": ["In a separate calculation of its elastic constants at 0 K, a strain lowered the structure's energy, so it came out mechanically unstable. These values are for it undistorted.", "No lower state came from starting with parallel or opposed spins. The first, coarse run had moments, which died in the relaxation."]}, "run_times": {"relaxation_and_ground_state": ["The learned potential PET-MAD, first guess at the structure, which DFT may not use (10 atoms): 13 s on 4 vCPUs (AMD EPYC).", "Our DFT code, r²SCAN single point, 6 runs (10 atoms): from 16 s (144 k-points, light settings) to 33 s (384 k-points) on 4 vCPUs (AMD EPYC), summing to 2.4 min.", "Our DFT code, r²SCAN single point, 3 runs (20 atoms, 72 k-points, spin-polarised, light settings): 23 to 25 s each on 16 vCPUs (AMD EPYC), summing to 72 s.", "Our DFT code, r²SCAN relaxation, 3 runs (10 atoms, 5 steps): from 19 s (384 k-points) to 29 s (192 k-points, spin-polarised) on 16 vCPUs (AMD EPYC), summing to 72 s.", "Our DFT code, r²SCAN single point with band energies (10 atoms, 196 k-points, bands at 121 k-points): 18 s on 16 vCPUs (AMD EPYC).", "Our DFT code, r²SCAN single point with density of states (10 atoms, 147 k-points, 1,176-point k-mesh for the density of states): 16 s on 16 vCPUs (AMD EPYC).", "Our DFT code, r²SCAN+SOC single point with density of states (10 atoms, 147 k-points, 1,176-point k-mesh for the density of states): 53 s on 16 vCPUs (AMD EPYC).", "Together these used 72 vCPU-minutes."]}}